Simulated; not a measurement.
{"material": "amorphous SiO₂/largely crystalline HfO₂ with an oxide layer of Ge, at 3.6×10¹⁴ cations/cm²", "family": "thinner and thicker dipole layers between amorphous silica and largely crystalline hafnia", "design": {"dopant": "Ge", "codopant": null, "share": 50, "cations": 4}, "added_cations_1e14_per_cm2": {"Ge": 3.63}, "method": "Learned potentials made this structure. NEP89 quenched the two films, and PET-MAD relaxed them, and then, with every mass set to 25 u, melted the middle of the stack at 5000 K, held it at 3200 K for 4.5 ps, cooled it to 1400 K in 9 ps and then to 100 K, and relaxed it. r²SCAN at 500 eV (PAW, Γ point, dipole correction) then relaxed it for up to 12 steps, towards 0.12 eV/Å. Atoms tagged 0 stayed where the potentials put them, and those tagged 2 moved as one body. The undoped stacks' and crystalline oxides' values were calculated beforehand in the DFT code, with the same PAW files. A threshold shift is the vacuum step of a blank, which is the same stack with a layer of HfO₂, less this stack's. The blank's layer has as many cations as this one. What HSE06 adds to the blank is taken from a blank with eight. No cell was tested for whether bonds still join the silica to the hafnia.", "check_against_measurements": "At this dose the method failed its check. With La, Al and Y, mean shifts from the blank were 0.165 V off, where predicting no shift gives 0.166, though the three came out in the measured order. From the stack with no layer, which wasn't the check's zero, they were 0.05 V off. The measured values were interpolated or scaled from other doses, and the other elements and quantities are unchecked at this one. No measured shift was compared for Ge.", "limits": "There is no silicon channel, gate metal or fixed charge, and the layer was put at the interface by hand. The potentials have no explicit long-range electrostatics. PET-MAD's energies favour large dipoles more than r²SCAN's do, so it probably exaggerates differences between layers. The slab's free faces can set its gap. The melt's height is fixed by an assumed volume for each oxide, which the added thickness mostly repeats.", "note": "This is one small glass. Its step scatters from glass to glass by 0.6 to 1.2 V, depending on the layer, so only the mean of many is a prediction. A state's shares are as the DFT code divides it among the atoms, and another division would give other shares.", "zero_of_the_shifts": "The blank only adds HfO₂ to HfO₂, which should shift nothing, yet its vacuum step lies 0.21 ± 0.05 V from that of the stack with no layer, for an unknown cause. So the zero of these shifts is unsure by about that much, and those from the blank were mostly more negative than the measured ones.", "threshold_shift_of_all_cells_V": {"mean": 0.013, "standard_error": 0.075, "cells": 125, "mean_from_the_stack_with_no_layer": 0.232}, "r2SCAN": {"vacuum_step_hafnia_less_silica_eV": -1.154, "slab_gap_eV": 4.015, "highest_filled_state_shares": {"O": 0.95, "Si": 0.0, "Hf": 0.04, "Ge": 0.01}, "lowest_empty_state_shares": {"O": 0.37, "Si": 0.0, "Hf": 0.62, "Ge": 0.0}, "threshold_shift_V": -0.388, "largest_force_left_eV_per_angstrom": 0.073, "dopants": {"Ge": {"effective_coordination_number": 3.96, "oxygen_bond_angstrom": 1.756, "share_of_its_oxygens_on_Si": 0.47, "share_of_its_oxygens_on_Hf": 0.53}}, "Si_O_Si_bridges": 38, "oxygens_on_one_Si": 20, "O_O_bonds": 0}, "structure_from_the_learned_potentials": {"cell_angstrom": [10.5, 10.5, 28.0], "elements": "O Si Si Si O O O Si O O O O O O O Si O O Si Si O O Si O O Si O O Si O Si O Si O Si O O O Si O O O O O Si Si O O O Si O O O O Si O O Si O O O O O Si O Si O Si Si Si O O O O O Hf O Hf O O Hf Hf Hf Hf Hf O O O Hf O O O O Hf O Hf O O O O O O O O O O O O O Hf O Hf Hf O Hf Hf O O O O Hf Hf O O O Hf O O Hf O Hf Hf Hf O O O Hf O O O O Hf O O O O O O Ge Ge O Ge O O Ge O", "tags": "111010100110101011000100100011101000011111101111011010101000010100111010111121111111212121222221221212221222122122211111211122211122221122122121111111111111", "positions_angstrom": [[3.116, 7.654, 12.426], [6.897, 9.299, 10.614], [2.55, 8.904, 13.259], [6.634, 8.382, 7.592], [4.547, 0.964, 10.788], [3.826, 2.789, 8.906], [7.886, 8.167, 11.186], [9.465, 2.589, 8.359], [0.504, 2.255, 7.895], [9.664, 0.363, 14.416], [2.177, 6.968, 9.693], [0.215, 10.23, 7.853], [0.152, 7.003, 15.828], [9.564, 5.928, 6.172], [7.363, 0.356, 10.711], [0.152, 10.073, 6.217], [0.402, 3.276, 11.527], [5.462, 3.43, 10.925], [8.408, 1.641, 5.922], [4.251, 2.934, 7.367], [5.741, 6.997, 7.593], [3.464, 10.144, 12.863], [5.97, 5.375, 7.514], [7.142, 5.053, 6.45], [7.201, 5.346, 11.372], [5.689, 0.572, 6.184], [8.088, 7.968, 7.048], [10.138, 7.206, 8.482], [1.543, 2.127, 11.46], [9.991, 5.528, 12.756], [5.936, 4.916, 10.5], [8.391, 1.663, 7.557], [4.244, 2.5, 10.441], [6.766, 9.087, 9.034], [2.854, 0.858, 6.23], [1.548, 0.157, 5.558], [4.211, 0.313, 5.514], [1.372, 1.117, 10.136], [0.537, 6.934, 9.757], [8.032, 2.004, 19.065], [4.662, 5.956, 10.666], [9.766, 10.417, 11.368], [2.041, 5.304, 11.917], [4.683, 4.481, 7.067], [10.181, 9.017, 12.022], [6.699, 6.056, 14.858], [8.723, 8.73, 16.112], [9.183, 2.132, 9.9], [3.076, 2.492, 6.305], [8.875, 1.734, 14.06], [0.036, 5.472, 10.227], [6.43, 4.784, 8.95], [0.151, 7.99, 10.904], [9.149, 4.119, 7.963], [7.16, 8.642, 16.316], [2.651, 0.53, 7.84], [5.655, 4.869, 15.14], [9.586, 7.378, 6.949], [9.504, 0.503, 5.524], [8.792, 3.213, 5.524], [6.974, 1.133, 5.334], [5.548, 9.253, 11.516], [6.045, 9.573, 6.679], [4.835, 0.083, 12.124], [5.433, 1.809, 7.221], [8.686, 4.574, 6.469], [1.546, 1.619, 13.051], [8.711, 1.131, 11.087], [0.503, 4.875, 11.649], [1.196, 0.878, 8.474], [8.558, 1.92, 12.48], [10.424, 8.464, 6.052], [7.085, 0.819, 17.04], [3.082, 7.048, 17.256], [6.302, 9.387, 15.222], [8.09, 6.669, 12.495], [10.219, 1.217, 20.851], [3.353, 5.609, 18.558], [6.628, 8.758, 17.87], [4.908, 2.43, 16.286], [0.984, 3.346, 17.625], [3.509, 1.5, 17.797], [10.349, 9.103, 15.03], [6.593, 6.659, 18.393], [6.719, 4.996, 22.24], [1.492, 4.371, 14.522], [4.97, 8.948, 22.604], [2.534, 10.294, 18.377], [4.97, 7.58, 21.134], [7.459, 3.759, 16.993], [3.214, 3.745, 20.654], [6.718, 6.464, 20.845], [10.222, 3.745, 20.657], [10.218, 4.994, 22.242], [3.216, 1.216, 20.848], [0.333, 10.152, 18.752], [4.966, 3.698, 22.604], [1.471, 8.944, 22.606], [9.923, 2.004, 17.157], [10.218, 6.464, 20.849], [5.08, 1.386, 18.97], [1.471, 3.698, 22.616], [1.468, 0.887, 22.666], [8.468, 0.891, 22.665], [9.932, 2.955, 14.47], [8.465, 6.142, 22.663], [6.726, 3.743, 20.656], [4.97, 0.889, 22.658], [4.877, 7.14, 19.137], [4.969, 2.33, 21.133], [6.726, 8.993, 20.65], [5.81, 0.804, 15.251], [1.468, 7.579, 21.131], [1.467, 6.141, 22.663], [8.469, 7.581, 21.132], [10.404, 6.592, 17.893], [6.764, 6.957, 16.273], [0.713, 9.709, 16.751], [1.812, 2.146, 16.053], [0.952, 8.106, 18.735], [10.219, 10.241, 22.237], [2.703, 8.989, 16.868], [8.883, 10.079, 18.751], [1.411, 1.925, 18.957], [3.22, 6.465, 20.849], [6.721, 10.244, 22.236], [10.221, 8.994, 20.65], [5.35, 5.041, 17.892], [6.977, 0.16, 18.957], [8.57, 6.832, 18.806], [1.468, 2.332, 21.14], [8.471, 2.334, 21.138], [3.218, 10.241, 22.235], [8.474, 3.699, 22.615], [1.299, 5.331, 18.651], [3.059, 3.691, 17.787], [3.218, 4.993, 22.24], [6.722, 1.215, 20.846], [7.542, 1.93, 14.925], [4.97, 6.141, 22.666], [8.472, 8.948, 22.607], [10.221, 5.237, 14.904], [3.218, 8.993, 20.649], [9.366, 8.271, 13.251], [8.22, 5.585, 14.528], [2.292, 8.72, 14.858], [2.943, 2.887, 11.299], [10.098, 4.73, 16.869], [3.077, 6.471, 11.147], [1.238, 2.631, 14.472], [1.002, 9.329, 12.937], [5.756, 3.898, 16.597], [4.07, 0.026, 16.379], [5.583, 0.892, 13.294], [8.234, 2.204, 17.314], [6.43, 6.976, 13.585]]}, "structure_after_r2SCAN": {"cell_angstrom": [10.5, 10.5, 28.0], "elements": "O Si Si Si O O O Si O O O O O O O Si O O Si Si O O Si O O Si O O Si O Si O Si O Si O O O Si O O O O O Si Si O O O Si O O O O Si O O Si O O O O O Si O Si O Si Si Si O O O O O Hf O Hf O O Hf Hf Hf Hf Hf O O O Hf O O O O Hf O Hf O O O O O O O O O O O O O Hf O Hf Hf O Hf Hf O O O O Hf Hf O O O Hf O O Hf O Hf Hf Hf O O O Hf O O O O Hf O O O O O O Ge Ge O Ge O O Ge O", "tags": "111010100110101011000100100011101000011111101111011010101000010100111010111121111111212121222221221212221222122122211111211122211122221122122121111111111111", "positions_angstrom": [[3.148, 7.604, 12.357], [6.959, 9.235, 10.608], [2.612, 8.874, 13.171], [6.634, 8.382, 7.592], [4.678, 0.896, 10.673], [3.826, 2.789, 8.906], [7.967, 8.093, 11.115], [9.465, 2.589, 8.359], [0.504, 2.255, 7.895], [9.716, 0.289, 14.38], [2.245, 6.96, 9.613], [0.215, 10.23, 7.853], [0.267, 6.92, 15.73], [9.564, 5.928, 6.172], [7.419, 0.288, 10.746], [0.152, 10.073, 6.217], [0.5, 3.221, 11.468], [5.5, 3.389, 10.909], [8.408, 1.641, 5.922], [4.251, 2.934, 7.367], [5.741, 6.997, 7.593], [3.47, 10.124, 12.682], [5.97, 5.375, 7.514], [7.142, 5.053, 6.45], [7.291, 5.254, 11.333], [5.689, 0.572, 6.184], [8.088, 7.968, 7.048], [10.138, 7.206, 8.482], [1.602, 2.036, 11.447], [10.129, 5.485, 12.669], [5.985, 4.872, 10.501], [8.391, 1.663, 7.557], [4.306, 2.436, 10.413], [6.766, 9.087, 9.034], [2.854, 0.858, 6.23], [1.548, 0.157, 5.558], [4.211, 0.313, 5.514], [1.396, 1.06, 10.118], [0.605, 6.888, 9.696], [8.164, 1.834, 18.952], [4.748, 5.945, 10.66], [9.833, 10.353, 11.306], [2.168, 5.217, 11.795], [4.683, 4.481, 7.067], [10.232, 8.954, 11.966], [6.818, 5.91, 14.747], [8.8, 8.594, 15.984], [9.201, 2.099, 9.888], [3.076, 2.492, 6.305], [8.952, 1.672, 14.029], [0.15, 5.401, 10.131], [6.43, 4.784, 8.95], [0.22, 7.899, 10.883], [9.149, 4.119, 7.963], [7.24, 8.489, 16.191], [2.651, 0.53, 7.84], [5.784, 4.714, 15.001], [9.586, 7.378, 6.949], [9.504, 0.503, 5.524], [8.792, 3.213, 5.524], [6.974, 1.133, 5.334], [5.606, 9.164, 11.495], [6.045, 9.573, 6.679], [4.898, 0.024, 12.032], [5.433, 1.809, 7.221], [8.686, 4.574, 6.469], [1.533, 1.502, 13.013], [8.771, 1.072, 11.066], [0.622, 4.815, 11.558], [1.196, 0.878, 8.474], [8.652, 1.867, 12.451], [10.424, 8.464, 6.052], [7.205, 0.67, 16.93], [3.205, 6.898, 17.118], [6.372, 9.248, 15.114], [8.21, 6.583, 12.416], [10.362, 1.022, 20.725], [3.474, 5.477, 18.432], [6.736, 8.606, 17.751], [5.008, 2.301, 16.202], [1.088, 3.237, 17.568], [3.612, 1.366, 17.714], [10.436, 9.026, 14.954], [6.722, 6.496, 18.283], [6.862, 4.801, 22.113], [1.607, 4.266, 14.418], [5.114, 8.753, 22.478], [2.646, 10.148, 18.289], [5.114, 7.385, 21.008], [7.562, 3.648, 16.941], [3.358, 3.55, 20.528], [6.862, 6.268, 20.719], [10.366, 3.55, 20.531], [10.362, 4.799, 22.116], [3.36, 1.021, 20.722], [0.457, 10.011, 18.668], [5.11, 3.504, 22.478], [1.615, 8.749, 22.479], [10.03, 1.924, 17.068], [10.361, 6.269, 20.723], [5.209, 1.232, 18.856], [1.614, 3.503, 22.49], [1.612, 0.692, 22.54], [8.612, 0.696, 22.539], [10.017, 2.884, 14.427], [8.609, 5.947, 22.537], [6.869, 3.548, 20.53], [5.113, 0.694, 22.532], [5.009, 6.986, 19.01], [5.113, 2.135, 21.007], [6.87, 8.798, 20.524], [5.892, 0.669, 15.182], [1.612, 7.384, 21.005], [1.611, 5.946, 22.537], [8.613, 7.386, 21.005], [10.528, 6.469, 17.786], [6.87, 6.804, 16.163], [0.806, 9.585, 16.671], [1.914, 2.041, 15.982], [1.118, 7.959, 18.606], [10.362, 10.046, 22.111], [2.803, 8.848, 16.783], [9.012, 9.918, 18.644], [1.542, 1.772, 18.851], [3.364, 6.27, 20.723], [6.865, 10.05, 22.109], [10.364, 8.799, 20.524], [5.456, 4.908, 17.754], [7.104, -0.014, 18.833], [8.697, 6.704, 18.703], [1.612, 2.137, 21.014], [8.614, 2.139, 21.012], [3.362, 10.046, 22.109], [8.618, 3.504, 22.489], [1.426, 5.207, 18.552], [3.166, 3.555, 17.696], [3.361, 4.798, 22.114], [6.866, 1.02, 20.72], [7.608, 1.868, 14.874], [5.114, 5.946, 22.54], [8.616, 8.753, 22.481], [10.356, 5.158, 14.808], [3.362, 8.798, 20.522], [9.418, 8.209, 13.19], [8.345, 5.458, 14.43], [2.415, 8.673, 14.766], [3.038, 2.726, 11.35], [10.232, 4.639, 16.764], [3.146, 6.449, 11.064], [1.315, 2.534, 14.424], [1.049, 9.264, 12.891], [5.876, 3.763, 16.47], [4.173, -0.1, 16.297], [5.626, 0.8, 13.232], [8.332, 2.078, 17.205], [6.556, 6.867, 13.502]]}, "run_times": ["melt and quench of 2 cells with the learned potential PET-MAD, 64 runs (156 atoms): 2,518 to 5,607 s each on 4 vCPUs (AMD EPYC, Intel Xeon).", "r²SCAN relaxation, 128 runs (156 atoms): 89 to 1,239 s each on 16 vCPUs (AMD EPYC, Intel Xeon).", "HSE06 single point, 3 runs (156 atoms): 444 to 1,556 s each on 16 vCPUs (AMD EPYC, Intel Xeon)."]}